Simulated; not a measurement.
{"fragment": "SiH3CH3", "formula": "SiCH6", "covered_by": "acac*, 3 in the cell, or 1.9 a nm²", "abbreviations": {"acac": "acetylacetonate, C5H7O2"}, "face": "NiSi(111)", "about": "Part of a network of reactions for the thermal atomic layer deposition of NiSi on itself. The slab was cut from the crystal at rev-vdW-DF2's lattice (a = 5.156, b = 3.364, c = 5.600 Å), and is 8.2 Å thick, with its lowest 57% of atoms held and Ni and Si outermost. In rev-vdW-DF2 it had the lowest surface energy, by only 1 to 3%, of 39 endings of 9 low-index faces that aren't polar, each in its smallest cell, at chemical potentials midway between those of the film's equilibria with its two neighbouring solids. In rev-vdW-DF2's tests of this slab with Cl, CO and an adatom, a finer k-mesh than the energies' moved an energy of adsorption by up to 0.01 eV (0.8%), a wider cell (where the site was the same) by 0.009 eV (0.7%), and more held layers by 0.03 eV (2.3%), where the percentages are of those energies' mean size.", "method": "Plane-wave PAW DFT in our DFT code. rev-vdW-DF2 made the structures and vibrations, from starts that learned potentials proposed, and r²SCAN+rVV10, optB88-vdW and RPBE are single points on those structures. optB88-vdW is close kin to rev-vdW-DF2, so their agreement shows little. RPBE has no dispersion, so it binds large fragments too weakly, to the slab and to each other. A star marks what is adsorbed. Energies are electronic, with no zero-point energy unless they say so. PET-MAD ran with D3 dispersion. The slab is Ni56Si64, with its lowest 68 atoms held, in a cell of 1.54 nm² by 27.5 Å, with a dipole correction. Its k-mesh is 2×2 shifted for structures and 3×3 shifted for energies, which are extrapolated from a Gaussian smearing of 0.2 eV. Each energy had a search for lower electronic states. rev-vdW-DF2's also tested for a magnet, and the other methods have spin only where it found one. In a bond or a structure the slab's atoms are marked (s) and the layer's (l), and z is from the slab's highest atom under the layer alone. Atoms count as bonded within 1.22 times the sum of their covalent radii plus 0.1 Å, and hollows of different stacking aren't told apart. Wavenumbers are with the slab held still, so by the reduced mass the stretch of a bond to one of its atoms is too low, by up to about half where that atom is much the lighter. The layer is held still too, so the stretch of a heavy atom's bond to one of its light atoms can be several times too low. The layer's copies are spectators, and whatever the equation names is added to them. Every structure has that same count, which stay whole on the slab but are arranged anew, and its energy is taken against the layer alone, as its own search arranged it, which needn't be the lowest way. What is added can squeeze the spectators into the rest of a small cell, which can cost more than on a wide face at this coverage. Only a metal atom that is added, bare or in a complex, may bond to spectators, and not if one of its ligands is their like. Any other bond to one counts as another species, and so as another step. Whether such a layer would form, or last at a process's temperature, isn't tested here.", "the_layer_alone_in_rev-vdW-DF2": {"copies_by_their_bonds": {"C to 1 Ni; C to 1 Si; O to 1 Si (×2)": 2, "C to 1 Si (×2); O to 1 Ni; O to 1 Si": 1}}, "known_errors": ["Against 9 binding energies of H, O and small molecules on Ru, Rh and Ir, derived from measurements, the mean absolute error was 0.33 eV (29% of the mean size) in rev-vdW-DF2, 0.49 (43%) in r²SCAN+rVV10, 0.33 (29%) in optB88-vdW and 0.29 (25%) in RPBE. In rev-vdW-DF2, all of them were too strong. RPBE's error is mostly that of NH₃ and two alkanes, which it binds too weakly or not at all. In rev-vdW-DF2, 7 differences between them of over 0.2 eV (0.61 on average) were 25% off, and 100% had the right sign. So rev-vdW-DF2 missed our pass mark (0.2 eV and 25%, with differences under 50% off and 85% right in sign). Trends between faces are barely tested. No measured case had a halogen, a precursor or a large ligand, or was on Mo or a compound.", "That check is of clean faces. Among spectators only two values were checked, water's binding among O on Ru and CO's barrier to burning among O on Rh (with 0.44 of a layer, against the measured 0.5), and the mean absolute error was 0.18 eV (20% of the mean size) in rev-vdW-DF2, 0.33 (37%) in r²SCAN+rVV10, 0.18 (21%) in optB88-vdW and 0.27 (30%) in RPBE. These are too few for a pass.", "A lower arrangement may exist. A fragment that is no step's reactant has seldom had such a start.", "Of 161 random states and tops on covered faces, a search twice as long from another seed found one lower by over 0.1 eV for 29 (18%), by 1.12 eV at most, and only a higher one for 25. It found one for 1 of the 2 that had none.", "In 14 random cases with no spin in the narrower cells, VASP's r²SCAN+rVV10 gave the saddles' heights over their two ends within 0.008 eV of this program's on average (1.0% of their mean size), and 0.04 eV at worst."], "search": "The learned potential PET-MAD relaxed 56 starts, and then 48 changes to the lowest. The starts brought the free molecule down onto the layer or into a hole in it, or took its poses from the clean face, so a lower form may lie behind a barrier. Some were set aside, as one of the slab's atoms left its site (1 start). Another learned potential relaxed the lowest again. DFT relaxed 5 of the proposed structures.", "reaction": "SiH3CH3(g) → SiH3CH3*", "its_energy_eV": {"covered": {"rev-vdW-DF2": -0.4, "r²SCAN+rVV10": -0.44, "optB88-vdW": -0.51, "RPBE": 0.31, "range": "0.82 eV, 198% of their mean size (0.11 eV without RPBE)", "signs": "differ, but only by RPBE's"}, "clean": {"rev-vdW-DF2": -0.38, "r²SCAN+rVV10": -0.42, "optB88-vdW": -0.42, "RPBE": 0.15}}, "rise_from_the_clean_face_eV": {"rev-vdW-DF2": -0.03, "r²SCAN+rVV10": -0.02, "optB88-vdW": -0.09, "RPBE": 0.16, "range": "0.25 eV, of values near zero (0.07 eV without RPBE)", "signs": "differ, but only by RPBE's"}, "entrance": {"about": "A rough estimate of what it costs to get through the layer. PET-MAD pressed the molecule through the layer onto the slab and lifted it off in several ways, and DFT relaxed only the highest point of the lowest one or two, with the height of its centre held and springs that keep its bonds from stretching far, which can raise it. A point whose layer then moved by over 0.8 Å is passed over, so the easiest way in may be lower. It lay 2.4 Å from the slab. That is no saddle, it includes any rearranging of the layer, and the factor has no entropy. In rev-vdW-DF2 it takes 1.6 eV/Å to hold it there, so it's on a steep slope, and the top lies elsewhere. The layer moved by up to 0.4 Å in that relaxation, so a point further in may lie higher.", "above_the_free_molecule_eV": {"rev-vdW-DF2": 0.41, "r²SCAN+rVV10": 0.34, "optB88-vdW": 0.39, "RPBE": 1.49, "range": "1.15 eV, 175% of their mean size (0.07 eV without RPBE)", "signs": "agree"}, "°C": [200, 300, 400], "log10_Boltzmann_factor": {"rev-vdW-DF2": [-4.4, -3.6, -3.1], "r²SCAN+rVV10": [-3.6, -3.0, -2.5], "optB88-vdW": [-4.2, -3.4, -2.9], "RPBE": [-15.9, -13.1, -11.2], "range": [12.3, 10.1, 8.7], "range_without_RPBE": [0.8, 0.6, 0.6]}}, "in_rev-vdW-DF2": {"bonded": "it lies clear of the slab", "bonded_on_the_clean_face": "no bond to the slab", "bonds_to_the_slab_Å": "none, and the nearest contact is 2.70 Å", "own_bonds_Å": {"C1–H2": 1.1, "C1–H3": 1.1, "C1–H4": 1.1, "C1–Si5": 1.88, "Si5–H6": 1.5, "Si5–H7": 1.49, "Si5–H8": 1.5}, "bader_charge_e": -0.01, "bader_charges_e": {"C1": -0.72, "H2": 0.01, "H3": 0.01, "H4": 0.02, "Si5": 2.66, "H6": -0.66, "H7": -0.66, "H8": -0.66}, "work_function_eV": {"the_layer_alone": 3.85, "with_it": 3.81}, "wavenumbers_cm-1": "41 50 71 104 106 142 256 515 530 687 842 859 877 901 925 1239 1403 1408 2077 2135 2155 2940 3014 3025", "to_the_nearest_spectators_Å": ["Si5–H(l) 3.18", "Si5–O(l) 3.23", "H2–H(l) 3.30"], "structure_Å": "C1 0.00 0.00 3.79; H2 1.10 -0.10 3.79; H3 -0.37 -0.21 4.80; H4 -0.40 -0.76 3.10; Si5 -0.53 1.71 3.22; H6 0.03 1.98 1.85; H7 -2.02 1.80 3.17; H8 -0.01 2.76 4.15; H(l) 2.52 2.37 2.56; O(l) -1.39 4.52 1.87; H(l) 3.33 -1.86 2.11"}, "notes": ["Some of the clean face's values are from a cell of another width."], "run_times": ["a search for a fragment's layers with the learned potential PET-MAD (190 atoms): 1,984 s on 16 vCPUs (AMD EPYC).", "anneals by molecular dynamics, and relaxations with a learned potential, and not DFT (162 atoms): 159 s on one shared H100.", "relaxations with a learned potential, and not DFT, 2 runs (162 to 170 atoms): 2 s each on one shared H100.", "rev-vdW-DF2 relaxation of a slab in our DFT code, 9 runs (162 to 170 atoms): 160 to 818 s each on 16 vCPUs (AMD EPYC, Intel Xeon).", "rev-vdW-DF2 single point on a slab in our DFT code, with a search for lower electronic states, 6 runs (162 to 170 atoms): 59 to 921 s each on 16 vCPUs (AMD EPYC).", "a search for a fragment's poses with the learned potential PET-MAD (128 atoms): 429 s on 16 vCPUs (Intel Xeon).", "a search for a fragment's poses among spectators with the learned potential PET-MAD (170 atoms): 2,317 s on 16 vCPUs (Intel Xeon).", "r²SCAN+rVV10 single point on a slab in our DFT code, with a search for lower electronic states, 4 runs (162 to 170 atoms): 292 to 731 s each on 16 vCPUs (AMD EPYC, Intel Xeon).", "optB88-vdW single point on a slab in our DFT code, with a search for lower electronic states, 4 runs (162 to 170 atoms): 77 to 191 s each on 16 vCPUs (AMD EPYC, Intel Xeon).", "RPBE single point on a slab in our DFT code, with a search for lower electronic states, 4 runs (162 to 170 atoms): 61 to 138 s each on 16 vCPUs (AMD EPYC, Intel Xeon).", "rev-vdW-DF2 force constants of an adsorbate by finite differences in our DFT code, 2 runs (170 atoms): 928 to 971 s each on 16 vCPUs (Intel Xeon).", "rev-vdW-DF2 relaxation with a molecule's height held in our DFT code, with the learned potential PET-MAD choosing the steps, 2 runs (170 atoms): 150 to 350 s each on 16 vCPUs (AMD EPYC, Intel Xeon)."]}